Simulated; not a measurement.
{"formula": "CaRh6SiSb3", "space_group": "P-6m2", "property": "relaxed structure and formation energy", "method": {"name": "r²SCAN", "program": "dft", "known_error": "On compounds other than oxides and halides in our tests, it missed measured formation enthalpies by 0.06 eV per atom and volumes by 1.6% on average. Its competing phases and elements may have used any of our builds. Put on one zero, their energies agreed within 0.13 meV per atom in nine of ten, but about one magnetic run in fifty ended in another state."}, "notes": ["A learned potential took the relaxation's first steps, and DFT finished it. No distortion of lower symmetry was looked for, except any that an order of spins or orbitals brings, so the crystal may be unstable against one.", "The values with spin–orbit coupling rest on a further run, with no atom moved. All the others leave it out.", "The hull is built from a list of measured and predicted phases of these elements, in the same method. Most of those were relaxed by a learned potential and then loosely by DFT, which in a few left the potential's cell as it was.", "In our tests the cohesive energies of 22 transition metals missed by 0.4 eV per atom on average, and a compound carries its elements' errors in proportion.", "The states at the Fermi level are averaged over about 0.1 eV.", "A label such as Rh1 counts that element's sites, in the structure's order.", "Our list of phases has no other structure of this formula, so none was compared."], "structure": {"cell": {"a": 7.466, "c": 3.887}, "sites": [["Ca", "1a", 0, 0, 0], ["Rh", "3j", 0.5256, 0.4744, 0], ["Rh", "3k", 0.21, 0.79, 0.5], ["Si", "1c", "1/3", "2/3", 0], ["Sb", "3k", 0.811, 0.189, 0.5]], "relaxed_in": "r²SCAN", "before_relaxation": {"source": "a calculated one from the Open Quantum Materials Database", "space_group": "P-6m2", "cell": {"a": 7.532, "c": 3.913}, "sites": [["Ca", "1a", 0, 0, 0], ["Rh", "3j", 0.5263, 0.4737, 0], ["Rh", "3k", 0.2096, 0.7904, 0.5], ["Si", "1c", "1/3", "2/3", 0], ["Sb", "3k", 0.8111, 0.1889, 0.5]]}}, "values": {"formation_energy_eV_per_atom": -0.712, "energy_above_hull_meV_per_atom": 0, "cohesive_energy_eV_per_atom": 4.99, "band_gap_eV": 0.0, "states_at_fermi_level_per_eV_per_atom": 0.38, "unenhanced_sommerfeld_coefficient_mJ_per_K2_per_mol_of_atoms": 0.89, "density_g_per_cm3": 9.3, "volume_Å3_per_atom": 17.06, "magnetic_order": "none", "formation_energy_with_spin_orbit_eV_per_atom": -0.707, "band_gap_with_spin_orbit_eV": 0.0, "states_at_fermi_level_with_spin_orbit_per_eV_per_atom": 0.38, "dimensions_of_bonding": 3, "is_polar": false, "nearest_neighbours_Å": {"Rh–Si": 2.49, "Rh–Sb": 2.59, "Ca–Sb": 3.12}, "neighbours": {"Ca": "6 Sb at 3.12 Å and 6 Rh at 3.34 Å", "Rh1": "1 Si at 2.49 Å, 4 Sb at 2.68 Å and 6 Rh (4 at 2.92 and 2 at 3.16 Å)", "Rh2": "2 Si at 2.51 Å, 2 Sb at 2.59 Å, 6 Rh (2 at 2.76 and 4 at 2.92 Å) and 2 Ca at 3.34 Å", "Si": "9 Rh (3 at 2.49 and 6 at 2.51 Å) [tricapped trigonal prism]", "Sb": "6 Rh (2 at 2.59 and 4 at 2.68 Å) and 2 Ca at 3.12 Å"}, "shortest_distances_of_other_pairs_Å": {"Sb–Sb": 3.23, "Ca–Ca": 3.89, "Si–Si": 3.89}, "lowest_mixture_of_other_formulas": [{"formula": "CaRh6Sb4", "space_group": "P-6m2", "share_of_atoms": 0.75, "formation_energy_eV_per_atom": -0.613, "structure_is_by_analogy": true}, {"formula": "CaRh6Si4", "space_group": "P-6m2", "share_of_atoms": 0.25, "formation_energy_eV_per_atom": -0.959, "structure_is_from": "OQMD"}], "energy_above_that_mixture_meV_per_atom": -13}, "notes_on_the_results": {"notes": ["The formation energy is relative to fcc Ca, fcc Rh, diamond Si and rhombohedral Sb.", "The relaxed crystal is itself among the listed phases, one from OQMD.", "No lower state came from starting with parallel spins."]}, "run_times": {"relaxation_and_ground_state": ["The learned potential PET-MAD, first guess at the structure, which DFT may not use (11 atoms): 20 s on 4 vCPUs (Intel Xeon).", "r²SCAN single point, 5 runs (11 atoms): from 10 s (225 k-points, light settings) to 33 s (637 k-points) on 4 vCPUs (AMD EPYC), summing to 1.9 min.", "r²SCAN relaxation (11 atoms, 250 k-points, 5 steps): 10 s on 16 vCPUs (AMD EPYC).", "r²SCAN single point with band energies (11 atoms, 270 k-points, bands at 128 k-points): 16 s on 16 vCPUs (AMD EPYC).", "r²SCAN single point with density of states (11 atoms, 128 k-points, 1,024-point k-mesh for the density of states): 24 s on 4 vCPUs (AMD EPYC).", "r²SCAN+SOC single point with density of states (11 atoms, 128 k-points, 1,024-point k-mesh for the density of states): 39 s on 16 vCPUs (AMD EPYC).", "Together these used 28 vCPU-minutes."]}}